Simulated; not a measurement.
{"formula": "ZrMoMn", "space_group": "Imma", "property": "electric field gradients and quadrupole couplings", "method": {"name": "r²SCAN", "program": "dft", "known_error": "In our tests on 74 crystals, none a known magnet or with a U, 83 quadrupole couplings lay typically 10% from the measured ones, but small ones can be far off, and in four salts with nearly degenerate d orbitals Fe's Mössbauer splittings were mostly 1.6 to 3 times too large."}, "notes": ["The gradients are for atoms at rest. Vzz is the tensor's principal value of largest size. A coupling is the size of eQVzz/h, for the isotope's tabulated quadrupole moment Q (Stone, IAEA, INDC(NDS)-0833, 2021).", "The gradients are those of the magnetic state, whose order, uneven filling of the orbitals or slight distortion can give a site a gradient or an asymmetry that the structure's symmetry forbids. Where it makes a site's atoms differ, the largest is given. An NQR line leaves out the hyperfine field of that order, which would split it.", "The remaining notes are on the crystal's structure and ground state.", "r²SCAN can give a metal moments that are too large, or that the real one lacks, and can choose the wrong order."], "caution": "Some of these results are doubtful; see the notes after them.", "values": {"sites": {"Zr": {"Vzz_1e21_V_per_m2": -1.8, "asymmetry": 0.13, "isotope": "91Zr", "quadrupole_coupling_size_MHz": 7.67, "highest_NQR_line_MHz": 2.29}, "Mo": {"Vzz_1e21_V_per_m2": 8.26, "asymmetry": 0.16, "isotope": "95Mo", "quadrupole_coupling_size_MHz": 4.39, "highest_NQR_line_MHz": 1.31}, "Mn": {"Vzz_1e21_V_per_m2": -1.81, "asymmetry": 0.59, "Vzz_axis": "at 34° to its shortest bond (to Mo)", "isotope": "55Mn", "quadrupole_coupling_size_MHz": 14.4, "highest_NQR_line_MHz": 4.07}}}, "structure": {"cell": {"a": 5.122, "b": 5.32, "c": 7.461}, "sites": [["Zr", "4e", 0, 0.25, 0.6257], ["Mo", "4c", 0.25, 0.25, 0.25], ["Mn", "4a", 0, 0, 0]], "relaxed_in": "r²SCAN", "starting_structure": "a calculated one, made by putting other elements into a structure from the Materials Project or the Crystallography Open Database and relaxing it with the learned potential PET-OMat"}, "ground_state": {"method": "r²SCAN", "program": "dft", "energy_above_hull_meV_per_atom": 41, "magnetic_order": "antiferromagnetic"}, "notes_on_the_results": {"notes": ["By Löwdin's projections, Mn's d orbitals hold 5.71 electrons, and dxy + dx²−y² − (dxz + dyz)/2 − dz² is −0.03, with z along the axis of Vzz. These counts move charge from anions to cations, so they compare only between sites with like neighbours, and to about 0.03 electron. A positive imbalance makes Vzz more positive, but uneven p orbitals, which aren't counted, often outweigh it.", "At Zr and Mo, a coarser mesh of k-points may change the gradient by up to a quarter, or by 0.04 × 10²¹ V/m² where it is small."]}, "run_times": {"this_property": ["r²SCAN single point with electric field gradients, 2 runs (12 atoms, spin-polarised): 24 s (420 k-points) and 60 s (972 k-points) on 16 vCPUs (AMD EPYC).", "r²SCAN single point (12 atoms, 420 k-points, spin-polarised): 35 s on 16 vCPUs (AMD EPYC).", "Together these used 32 vCPU-minutes."]}}